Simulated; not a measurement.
{"formula": "Sr2Ag(AsO4)2", "space_group": "C2/m", "property": "orbital make-up of the electronic states", "method": {"name": "r²SCAN, with Löwdin's projections of the states", "program": "our DFT code", "known_error": "In our tests on 61 crystals, our DFT code and VASP agreed within 0.05 eV on a centre and 1 point on a share nine times in ten, but another choice of orbitals often changes a share by 10 to 60% of itself, and typically moves a centre by 0.1 eV, or by 0.3 for an early metal's d and 0.7 for a metal's p."}, "notes": ["Our DFT code projects the states on free atoms' orbitals, made orthogonal by Löwdin's method, and our own script averages over energy, so counts and shares are approximate.", "A shell's centre is the mean energy of the middle 80% of its filled states, over all its element's atoms, and its marks are the means around their 10% and 90% points. Its count includes its share of the bonds, so a formally empty shell has one too.", "What a shell has below the lowest energy that is counted, as in the 2s bands of N, O and F, is left out, so its count can be short.", "Energies are from the valence-band top, and states are counted down to −12 eV, or −17 for As 4s. A shell may have gaps between its marks, so its centre is a mean and needn't be a level. Weight in a distant band can pull a mark far out, and the centre too.", "The shares of the highest filled and the lowest empty state are means over any states that are degenerate with them. Those within 0.3 eV can differ, since a flatter band nearby can outweigh that state.", "The rest of the states lies in shells that aren't named, such as most elements' outer s, or in no orbital, as between the atoms. Most metals' empty p shells aren't projected on, so their neighbours' counts and shares take in part of that weight.", "The empty d shell of Sr is projected on for the shares, and not for the counts.", "The d shell of Sr is wide enough to take in part of the neighbours' states, so its weight in the filled states can be too high.", "The remaining notes are on the crystal's structure and ground state.", "r²SCAN can choose the wrong magnetic order, or give one to a crystal that really has none."], "caution": "The crystal's structure or ground state is in some doubt; see the notes after the results.", "structure": {"cell": {"a": 12.043, "b": 5.409, "c": 6.699, "beta": 108.06}, "sites": [["Ag", "2a", 0, 0, 0], ["Sr", "4i", 0.3319, 0, 0.2792], ["As", "4i", 0.3494, 0, 0.7798], ["O", "4i", 0.216, 0, 0.6024], ["O", "4i", 0.4536, 0, 0.6644], ["O", "8j", 0.142, 0.2522, 0.0565]], "relaxed_in": "r²SCAN", "starting_structure": "a calculated one, made by putting other elements into a structure from the Materials Project or the Crystallography Open Database and relaxing it with the learned potential PET-OMat"}, "values": {"filled_shells": {"Ag 4d": {"electrons_per_atom": 9.4, "centre_eV": -3.31, "lower_mark_eV": -5.5, "upper_mark_eV": -1.5}, "As 4s": {"electrons_per_atom": 0.5, "centre_eV": -8.73, "lower_mark_eV": -9.0, "upper_mark_eV": -7.5}, "As 4p": {"electrons_per_atom": 1.2, "centre_eV": -5.12, "lower_mark_eV": -6.1, "upper_mark_eV": -3.2}, "O 2p": {"electrons_per_atom": 5.0, "centre_eV": -2.93, "lower_mark_eV": -6.1, "upper_mark_eV": -1.4}}, "shares_within_0.3_eV_of_the_valence_band_top_percent": {"O 2p": 58, "Ag 4d": 35, "Sr 4d": 1, "As 4p": 1, "the rest": 4}, "shares_within_0.3_eV_of_the_conduction_band_bottom_percent": {"O 2p": 48, "Ag 4d": 45, "Sr 4d": 1, "As 4p": 1, "the rest": 5}, "shares_of_the_highest_filled_state_percent": {"O 2p": 62, "Ag 4d": 33, "As 4p": 1, "Sr 4d": 1, "the rest": 4}, "shares_of_the_lowest_empty_state_percent": {"Ag 4d": 47, "O 2p": 44, "As 4p": 1, "Sr 4d": 1, "the rest": 6}}, "ground_state": {"method": "r²SCAN", "program": "our DFT code", "energy_above_hull_meV_per_atom": 21, "magnetic_order": "antiferromagnetic"}, "notes_on_the_results": {"notes": ["The remaining notes are on the crystal's structure and ground state.", "Without a U, the gap in r²SCAN of a compound with moments on an open d shell can be several times too narrow."]}, "run_times": {"this_property": ["Our DFT code, r²SCAN single point with density of states, 2 runs (26 atoms, 80 k-points, 504-point k-mesh for the density of states, spin-polarised): 3.7 to 3.8 min each on 16 vCPUs (AMD EPYC).", "Of these, the runs added for the analysis of the shells (methods run: r²SCAN) used 59 vCPU-minutes.", "Of these, the runs added for the analysis of the band edges (methods run: r²SCAN) used 61 vCPU-minutes.", "A calculation may also rest on runs that weren't added for it."]}}